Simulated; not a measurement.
{"formula": "CsHoZnTe3", "space_group": "Cmcm", "property": "relaxed structure and ground state", "method": {"name": "BLYP", "program": "our DFT code", "in_general": "The crystal is relaxed with density functional theory in our DFT code, a plane-wave PAW code, using BLYP, a GGA functional, with spin. DFT starts from a learned potential's guess (PET-MAD or PET-OMat) where that lies near the starting structure, and from the starting structure too where the guess goes far. A few collinear magnetic orders are tried wherever a moment survives, and the relaxation keeps the starting symmetry unless such an order lowers it. All this is at 0 K, for perfectly ordered crystals, without zero-point energy, spin–orbit coupling, a Hubbard U or long-range dispersion forces.", "caveats": ["Holding 4f in the core can leave false steps in formation energy against La and Lu, which keep it in the valence. We haven't measured them in BLYP. A frozen 4f shell overstates the lanthanides' contraction. In our r²SCAN tests against measured cells, insulators' volumes were typically 2% too large with Pr or Nd and 1 to 2% too small with Dy to Tm, against 0.5% too large with Y, La or Lu.", "Spin–orbit coupling, which is left out, may narrow this gap. In our tests on 257 tellurides, pooled over methods from PBE and r²SCAN to hybrids and G₀W₀, it took 0.2 eV off the gap in the median, and up to 0.6.", "Our PAW files hold the 4f electrons of Ho in the core, as those of a trivalent ion, so its 4f moments and levels are left out unless a method treats that shell by name."]}, "notes": ["Ho is calculated as trivalent, with its 4f electrons held in the core, so their moment and levels are left out. Its PAW file is pslibrary's, regenerated by Quantum ESPRESSO 7.5's atomic code with an added f projector that was set by agreement with VASP.", "Holding 4f in the core can leave false steps in formation energy against La and Lu, which keep it in the valence. We haven't measured them in BLYP. A frozen 4f shell overstates the lanthanides' contraction. In our r²SCAN tests against measured cells, insulators' volumes were typically 2% too large with Pr or Nd and 1 to 2% too small with Dy to Tm, against 0.5% too large with Y, La or Lu."], "values": {"volume_Å3_per_atom": 40.61, "density_g_per_cm3": 5.08, "formation_energy_eV_per_atom": -1.173, "band_gap_eV": 1.45, "least_direct_gap_eV": 1.45, "magnetic_order_without_4f_moments": "none"}, "structure": {"cell": {"a": 4.552, "b": 17.814, "c": 12.02}, "sites": [["Cs", "4c", 0, 0.2528, 0.25], ["Ho", "4a", 0, 0, 0], ["Zn", "4c", 0, 0.5358, 0.25], ["Te", "4c", 0, 0.9419, 0.25], ["Te", "8f", 0, 0.3855, 0.5594]], "relaxed_in": "BLYP", "starting_structure": "a measured one from the Crystallography Open Database", "before_relaxation": {"space_group": "Cmcm", "cell": {"a": 4.376, "b": 16.721, "c": 11.582}, "sites": [["Cs", "4c", 0, 0.2555, 0.25], ["Ho", "4a", 0, 0, 0], ["Zn", "4c", 0, 0.5397, 0.25], ["Te", "4c", 0, 0.9411, 0.25], ["Te", "8f", 0, 0.3776, 0.556]]}}, "measured": ["Measured at 153 K: a = 4.376 Å, b = 16.721 Å and c = 11.582 Å (Yao et al., Inorganic Chemistry, 2004; COD 4312035). The relaxed volume is 15.0% larger. In the measured cell, the relaxed fractional coordinates put every atom within 0.14 Å of its measured place."], "notes_on_the_results": {"notes": ["Relaxed CsHoZnTe₃: space group Cmcm, 12 atoms in the primitive cell, 40.61 Å³ per atom, 5.08 g/cm³", "Neighbours: Cs has 8 Te (6 at 4.06 and 2 at 4.41 Å). Ho has 6 Te (4 at 3.14 and 2 at 3.18 Å) [HoTe₆ octahedron]. Zn has 4 Te (2 at 2.69 and 2 at 2.82 Å) [ZnTe₄ tetrahedron, angles 107 to 117°]. Te1 has 2 Zn at 2.82 Å (107° apart), 2 Ho at 3.18 Å and 2 Cs at 4.06 Å. Te2 has 1 Zn at 2.69 Å, 2 Ho at 3.14 Å and 3 Cs (2 at 4.06 and 1 at 4.41 Å). The shortest Ho–Zn distance is 3.82 Å.", "Formation energy: −1.173 eV per atom, from bcc Cs (space group Im-3m), hcp Ho (space group P6_3/mmc), hcp Zn (space group P6_3/mmc) and trigonal Te (space group P3_121).", "Magnetism: no moments survive from a start with parallel spins. Ho's 4f moment is left out, since its 4f electrons are held in the core.", "Band gap (BLYP): 1.45 eV, direct, at Γ. Spin–orbit coupling, which is left out, may narrow this gap. In our tests on 257 tellurides, pooled over methods from PBE and r²SCAN to hybrids and G₀W₀, it took 0.2 eV off the gap in the median, and up to 0.6."]}, "run_times": {"this_calculation": ["Our DFT code, BLYP single point (12 atoms, 24 k-points, spin-polarised): 17 s on 4 vCPUs (AMD EPYC).", "Our DFT code, BLYP relaxation (12 atoms, 24 k-points, 9 steps): 53 s on 4 vCPUs (AMD EPYC).", "Our DFT code, BLYP relaxation (12 atoms, 96 k-points, 2 steps): 11 s on 16 vCPUs (AMD EPYC).", "Our DFT code, BLYP single point with band energies, 2 runs (12 atoms, 24 k-points): 14 s (bands at 4 k-points) and 27 s (bands at 48 k-points) on 4 vCPUs (AMD EPYC).", "Together these used 10 vCPU-minutes."]}}